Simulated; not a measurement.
{"formula": "CaAsN", "space_group": "P2_1/m", "property": "orbital make-up of the electronic states", "method": {"name": "r²SCAN, with Löwdin's projections of the states", "program": "our DFT code", "known_error": "In our tests on 61 crystals, our DFT code and VASP agreed within 0.05 eV on a centre and 1 point on a share nine times in ten, but another choice of orbitals often changes a share by 10 to 60% of itself, and typically moves a centre by 0.1 eV, or by 0.3 for an early metal's d and 0.7 for a metal's p."}, "notes": ["Our DFT code projects the states on free atoms' orbitals, made orthogonal by Löwdin's method, and our own script averages over energy, so counts and shares are approximate.", "A shell's centre is the mean energy of the middle 80% of its filled states, over all its element's atoms, and its marks are the means around their 10% and 90% points. Its count includes its share of the bonds, so a formally empty shell has one too.", "What a shell has below the lowest energy that is counted, as in the 2s bands of N, O and F, is left out, so its count can be short.", "Energies are from the Fermi level, and states are counted down to −12 eV, or −17 for As 4s. A shell may have gaps between its marks, so its centre is a mean and needn't be a level. Weight in a distant band can pull a mark far out, and the centre too.", "Densities of states are of both spins, and are converged to about 5%, except beside narrow peaks and in dips. Those at the Fermi level are averaged over about 0.1 eV, so beside a steep edge they take in its tail.", "The rest of the states lies in shells that aren't named, such as most elements' outer s, or in no orbital, as between the atoms. Most metals' empty p shells aren't projected on, so their neighbours' counts and shares take in part of that weight.", "The empty d shell of Ca is projected on for the shares, and not for the counts.", "The d shell of Ca is wide enough to take in part of the neighbours' states, so its weight at the Fermi level can be too high."], "caution": "The crystal's structure or ground state is in some doubt; see the notes after the results.", "values": {"filled_shells": {"As 4s": {"electrons_per_atom": 1.6, "centre_eV": -11.51, "lower_mark_eV": -16.3, "upper_mark_eV": -5.8}, "As 4p": {"electrons_per_atom": 3.1, "centre_eV": -4.19, "lower_mark_eV": -8.3, "upper_mark_eV": -1.1}, "N 2p": {"electrons_per_atom": 4.5, "centre_eV": -3.25, "lower_mark_eV": -5.5, "upper_mark_eV": -1.2}}, "states_at_the_fermi_level_per_eV_per_atom": 0.02, "mean_states_per_eV_per_atom_in_ranges_from_the_fermi_level": {"−1.5 to 0 eV": 0.32, "−0.3 to 0 eV": 0.031, "0 to 0.3 eV": 0.02, "0 to 1.5 eV": 0.17}, "shares_at_the_fermi_level_percent": {"As 4p": 62, "N 2p": 17, "Ca 3d": 6, "As 4s": 6, "the rest": 8}, "states_at_the_fermi_level_per_eV_per_atom_of_its_element": {"Ca 3d": 0.004, "As 4s": 0.004, "As 4p": 0.037, "N 2p": 0.01}}, "structure": {"cell": {"a": 5.061, "b": 3.932, "c": 5.582, "beta": 97.69}, "sites": [["Ca", "2e", 0.2294, 0.25, 0.3848], ["As", "2e", 0.6712, 0.25, 0.0547], ["N", "2e", 0.7361, 0.25, 0.3788]], "relaxed_in": "r²SCAN", "starting_structure": "a calculated one from the Alexandria database"}, "ground_state": {"method": "r²SCAN", "program": "our DFT code", "energy_above_hull_meV_per_atom": 68, "magnetic_order": "none"}, "notes_on_the_results": {"notes": ["Within 1.5 eV of the Fermi level the density of states, per eV and atom and averaged over about 0.1 eV, is highest (0.62) at −1.35 eV. It stays above half of that from −1.83 to −0.68 eV, which reaches beyond those 1.5 eV. Within 1.5 eV of the Fermi level it is lowest (0.010) at +0.05 eV.", "The remaining notes are on the crystal's structure and ground state.", "The ground state's bands, in r²SCAN, touch or overlap only slightly, and that functional can close a real gap."]}, "run_times": {"this_property": ["Our DFT code, r²SCAN single point with density of states, 2 runs (6 atoms, 441 k-points, 2,652-point k-mesh for the density of states): 17 to 20 s each on 16 vCPUs (AMD EPYC).", "Of these, the runs added for the analysis of the shells (methods run: r²SCAN) used 4.5 vCPU-minutes.", "Of these, the runs added for the analysis of the Fermi level (methods run: r²SCAN) used 5.3 vCPU-minutes.", "A calculation may also rest on runs that weren't added for it."]}}